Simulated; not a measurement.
{"formula": "Cs4NaCe3Te8", "space_group": "R-3m", "property": "relaxed structure and formation energy", "method": {"name": "r²SCAN+rVV10", "program": "dft", "known_error": "On compounds with a large volume per atom in our tests, it missed measured formation enthalpies by 0.06 eV per atom and volumes by 1.7% on average. Its competing phases and elements may have used any of our builds. Put on one zero, their energies agreed within 0.13 meV per atom in nine of ten, but about one magnetic run in fifty ended in another state."}, "notes": ["A learned potential took the relaxation's first steps, and DFT finished it. No distortion of lower symmetry was looked for, except any that an order of spins or orbitals brings, so the crystal may be unstable against one.", "The values with spin–orbit coupling rest on a further run, with no atom moved and the spins started along c. All the others leave it out.", "The hull is built from a list of measured and predicted phases of these elements, in the same method. Most of those were relaxed by a learned potential and then loosely by DFT, which in a few left the potential's cell as it was.", "The states at the Fermi level are averaged over about 0.1 eV.", "A label such as Cs1 counts that element's sites, in the structure's order.", "The formation energy is relative to bcc Cs, bcc Na, fcc Ce and trigonal Te.", "Our list of phases has no other structure of this formula, so none was compared.", "r²SCAN leaves the 4f electron of trivalent Ce at the Fermi level, which can make an insulator a metal. A partly filled 4f shell has several states in r²SCAN, and a calculation can end in one that is up to 0.1 eV per atom above the lowest.", "r²SCAN+rVV10 can give a metal moments that are too large, or that the real one lacks, and can choose the wrong order.", "The moment on Ce is the spin alone, without the orbital moment, which opposes the spin and is usually larger."], "caution": "Some of these results are doubtful; see the notes after them.", "structure": {"cell": {"a": 9.272, "c": 26.348}, "sites": [["Cs", "3a", 0, 0, 0], ["Cs", "9e", 0.5, 0, 0], ["Na", "3b", 0, 0, 0.5], ["Ce", "9d", 0.5, 0, 0.5], ["Te", "6c", 0, 0, 0.2314], ["Te", "18h", 0.1601, 0.8399, 0.1031]], "relaxed_in": "r²SCAN+rVV10", "before_relaxation": {"source": "a calculated one from the Alexandria database", "space_group": "R-3m", "cell": {"a": 9.42, "c": 26.434}, "sites": [["Cs", "3a", 0, 0, 0], ["Cs", "9e", 0.5, 0, 0], ["Na", "3b", 0, 0, 0.5], ["Ce", "9d", 0.5, 0, 0.5], ["Te", "6c", 0, 0, 0.2304], ["Te", "18h", 0.1585, 0.8415, 0.1038]]}}, "values": {"formation_energy_eV_per_atom": -1.448, "energy_above_hull_meV_per_atom": 60, "cohesive_energy_eV_per_atom": 3.78, "band_gap_eV": 0.0, "states_at_fermi_level_per_eV_per_atom": 0.7, "unenhanced_sommerfeld_coefficient_mJ_per_K2_per_mol_of_atoms": 1.65, "density_g_per_cm3": 5.07, "volume_Å3_per_atom": 40.87, "magnetic_order": "antiferromagnetic", "kind_of_order_is_decided_in_this_method": false, "net_moment_μB_per_formula_unit": 0.0, "formation_energy_with_spin_orbit_eV_per_atom": -1.45, "band_gap_with_spin_orbit_eV": 0.0, "states_at_fermi_level_with_spin_orbit_per_eV_per_atom": 0.7, "dimensions_of_bonding": 3, "is_polar": false, "nearest_neighbours_Å": {"Ce–Te": 3.11, "Na–Te": 3.25, "Cs–Te": 3.74}, "neighbours": {"Cs1": "6 Te at 3.74 Å", "Cs2": "6 Te (2 at 3.79 and 4 at 3.85 Å) [CsTe₆ octahedron, angles 75 to 105°]", "Na": "6 Te at 3.25 Å [NaTe₆ octahedron, angles 84 to 96°]", "Ce": "6 Te (4 at 3.11 and 2 at 3.17 Å) [CeTe₆ octahedron, angles 85 to 95°]", "Te1": "3 Ce at 3.17 Å and 3 Cs at 3.79 Å", "Te2": "2 Ce at 3.11 Å, 1 Na at 3.25 Å and 3 Cs (1 at 3.74 and 2 at 3.85 Å)"}, "lowest_mixture_of_other_formulas": [{"formula": "CsCeTe2", "space_group": "R-3m", "share_of_atoms": 0.5, "formation_energy_eV_per_atom": -1.679, "structure_is_by_analogy": true}, {"formula": "Cs2Te2", "space_group": "Pbam", "share_of_atoms": 0.25, "formation_energy_eV_per_atom": -1.103, "structure_is_from": "the Materials Project"}, {"formula": "NaCeTe2", "space_group": "Fd-3m", "share_of_atoms": 0.25, "formation_energy_eV_per_atom": -1.569, "structure_is_by_analogy": true}], "energy_above_that_mixture_meV_per_atom": 60}, "notes_on_the_results": {"notes": ["Through its 6 Te, Na shares edges with 6 Ce. Through its 6 Te, Ce shares edges with 2 Na and 4 Ce. That count leaves out Cs.", "The magnetic order is undecided, since the lowest states are too close to rank with confidence.", "In its magnetic order, a distortion shifts atoms by up to 0.03 Å, which is averaged out in the structure that is given. Before that averaging, 1/3 of Ce has 6 Te (4 at 3.08 and 2 at 3.15 Å) and 2/3 has 6 Te (2 at 3.12, 2 at 3.14 and 2 at 3.18 Å).", "Any gap is under 0.05 eV. Its Fermi level lies less than 0.1 eV below a gap of about 0.4 eV, with 2 holes between them for every 32 atoms."]}, "run_times": {"relaxation_and_ground_state": ["The learned potential PET-MAD, first guess at the structure, which DFT may not use (16 atoms): 10 s on 4 vCPUs (AMD EPYC).", "r²SCAN+rVV10 single point (16 atoms, 16 k-points, spin-polarised): 6.1 min on 4 vCPUs (Intel Xeon).", "r²SCAN+rVV10 single point, 2 runs (spin-polarised, light settings): 64 s (16 atoms, 98 k-points) and 3.1 min (32 atoms, 49 k-points) on 16 vCPUs (Intel Xeon).", "r²SCAN+rVV10 relaxation, 4 runs (16 atoms, spin-polarised): from 4.7 min (4×4×4 k-mesh, 5 steps) to 16 min (432 k-points, 2 steps) on 16 vCPUs (Intel Xeon), summing to 31 min.", "r²SCAN+rVV10 single point, 6 runs: from 17 s (16 atoms, 108 k-points, light settings) to 1.7 min (32 atoms, 54 k-points, spin-polarised, light settings) on 16 vCPUs (Intel Xeon), summing to 4.9 min.", "r²SCAN+rVV10 relaxation, 4 runs (spin-polarised): from 2.3 min (16 atoms, 4×4×4 k-mesh, 8 steps) to 8.1 min (32 atoms, 216 k-points, 2 steps) on 16 vCPUs (Intel Xeon), summing to 19 min.", "r²SCAN+rVV10 single point with band energies (32 atoms, 216 k-points, bands at 75 k-points, spin-polarised): 8.6 min on 16 vCPUs (Intel Xeon).", "r²SCAN+rVV10 single point with density of states (32 atoms, 18 k-points, 144-point k-mesh for the density of states, spin-polarised): 2.6 min on 16 vCPUs (Intel Xeon).", "r²SCAN+rVV10+SOC single point with density of states (32 atoms, 18 k-points, 144-point k-mesh for the density of states): 8.5 min on 16 vCPUs (Intel Xeon).", "Together these used 21 vCPU-hours."]}}